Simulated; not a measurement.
{"formula": "RhIrZnSn", "space_group": "F-43m", "property": "orbital make-up of the electronic states", "method": {"name": "r²SCAN, with Löwdin's projections of the states", "program": "our DFT code", "known_error": "In our tests on 61 crystals, our DFT code and VASP agreed within 0.05 eV on a centre and 1 point on a share nine times in ten, but another choice of orbitals often changes a share by 10 to 60% of itself, and typically moves a centre by 0.1 eV, or by 0.3 for an early metal's d and 0.7 for a metal's p."}, "notes": ["Our DFT code projects the states on free atoms' orbitals, made orthogonal by Löwdin's method, and our own script averages over energy, so counts and shares are approximate.", "A shell's centre is the mean energy of the middle 80% of its filled states, over all its element's atoms, and its marks are the means around their 10% and 90% points. Its count includes its share of the bonds, so a formally empty shell has one too.", "In our tests against measurement (in arXiv:1505.05245 and arXiv:2007.11150), r²SCAN put the d states of Zn and Cd 1.6 to 3.2 eV too high.", "Energies are from the Fermi level, and states are counted down to −12 eV, or −17 for Zn 3d, Sn 5s and Sn 5p. A shell may have gaps between its marks, so its centre is a mean and needn't be a level. Weight in a distant band can pull a mark far out, and the centre too.", "Densities of states are of both spins, and are converged to about 5%, except beside narrow peaks and in dips. Those at the Fermi level are averaged over about 0.1 eV, so beside a steep edge they take in its tail.", "The rest of the states lies in shells that aren't named, such as most elements' outer s, or in no orbital, as between the atoms. Most metals' empty p shells aren't projected on, so their neighbours' counts and shares take in part of that weight.", "These states are calculated without spin–orbit coupling, which would split Ir 5d and Sn 5p."], "values": {"filled_shells": {"Rh 4d": {"electrons_per_atom": 8.6, "centre_eV": -2.99, "lower_mark_eV": -5.6, "upper_mark_eV": -1.5}, "Ir 5d": {"electrons_per_atom": 8.4, "centre_eV": -3.25, "lower_mark_eV": -5.9, "upper_mark_eV": -1.6}, "Zn 3d": {"electrons_per_atom": 10.0, "centre_eV": -7.84, "lower_mark_eV": -8.1, "upper_mark_eV": -7.0}, "Sn 5s": {"electrons_per_atom": 1.3, "centre_eV": -9.41, "lower_mark_eV": -11.0, "upper_mark_eV": -5.2}, "Sn 5p": {"electrons_per_atom": 2.9, "centre_eV": -5.15, "lower_mark_eV": -7.9, "upper_mark_eV": -2.1}}, "states_at_the_fermi_level_per_eV_per_atom": 0.52, "mean_states_per_eV_per_atom_in_ranges_from_the_fermi_level": {"−1.5 to 0 eV": 0.28, "−0.3 to 0 eV": 0.3, "0 to 0.3 eV": 0.67, "0 to 1.5 eV": 0.47}, "shares_at_the_fermi_level_percent": {"Rh 4d": 43, "Ir 5d": 29, "Sn 5p": 13, "Sn 5s": 2, "the rest": 13}, "states_at_the_fermi_level_per_eV_per_atom_of_its_element": {"Rh 4d": 0.88, "Ir 5d": 0.59, "Zn 3d": 0.006, "Sn 5s": 0.043, "Sn 5p": 0.27}}, "structure": {"cell": {"a": 6.229}, "sites": [["Rh", "4a", 0, 0, 0], ["Ir", "4b", 0.5, 0.5, 0.5], ["Zn", "4c", 0.25, 0.25, 0.25], ["Sn", "4d", 0.75, 0.75, 0.75]], "relaxed_in": "r²SCAN", "starting_structure": "a calculated one from the Alexandria database"}, "ground_state": {"method": "r²SCAN", "program": "our DFT code", "energy_above_hull_meV_per_atom": 46, "magnetic_order": "none"}, "notes_on_the_results": {"notes": ["Within 1.5 eV of the Fermi level the density of states, per eV and atom and averaged over about 0.1 eV, is highest (0.78) at the lower end of that range. Within 1.5 eV of the Fermi level it is lowest (0.18) at −0.35 eV."]}, "run_times": {"this_property": ["Our DFT code, r²SCAN single point with density of states (4 atoms, 10×10×10 k-mesh, 18×18×18 k-mesh for the density of states): 22 s on 4 vCPUs (AMD EPYC)."]}}